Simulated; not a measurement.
{"formula": "Rb2SeS3", "space_group": "C2/c", "property": "orbital make-up of the electronic states", "method": {"name": "r²SCAN+rVV10, with Löwdin's projections of the states", "program": "our DFT code", "known_error": "In our tests on 61 crystals, our DFT code and VASP agreed within 0.05 eV on a centre and 1 point on a share nine times in ten, but another choice of orbitals often changes a share by 10 to 60% of itself, and typically moves a centre by 0.1 eV, or by 0.3 for an early metal's d and 0.7 for a metal's p."}, "notes": ["Our DFT code projects the states on free atoms' orbitals, made orthogonal by Löwdin's method, and our own script averages over energy, so counts and shares are approximate.", "A shell's centre is the mean energy of the middle 80% of its filled states, over all its element's atoms, and its marks are the means around their 10% and 90% points. Its count includes its share of the bonds, so a formally empty shell has one too.", "Energies are from the valence-band top, and states are counted down to −17 eV. A shell may have gaps between its marks, so its centre is a mean and needn't be a level. Weight in a distant band can pull a mark far out, and the centre too.", "The shares of the highest filled and the lowest empty state are means over any states that are degenerate with them. Those within 0.3 eV can differ, since a flatter band nearby can outweigh that state.", "The rest of the states lies in shells that aren't named, such as most elements' outer s, or in no orbital, as between the atoms. Most metals' empty p shells aren't projected on, so their neighbours' counts and shares take in part of that weight.", "These states are calculated without spin–orbit coupling, which would split Rb 4p and Se 4p.", "The remaining notes are on the crystal's structure and ground state.", "The gap in r²SCAN+rVV10 is typically 20 to 30% too narrow, by our tests."], "values": {"filled_shells": {"Rb 4p": {"electrons_per_atom": 6.0, "centre_eV": -10.83, "lower_mark_eV": -11.2, "upper_mark_eV": -10.6}, "Se 4p": {"electrons_per_atom": 4.0, "centre_eV": -3.51, "lower_mark_eV": null, "upper_mark_eV": -0.6}, "S 3p": {"electrons_per_atom": 4.6, "centre_eV": -2.67, "lower_mark_eV": -6.4, "upper_mark_eV": -0.4}}, "shares_within_0.3_eV_of_the_valence_band_top_percent": {"S 3p": 79, "Se 4p": 15, "the rest": 5}, "shares_within_0.3_eV_of_the_conduction_band_bottom_percent": {"Se 4p": 48, "S 3p": 41, "the rest": 12}, "shares_of_the_highest_filled_state_percent": {"S 3p": 75, "Se 4p": 21, "the rest": 3}, "shares_of_the_lowest_empty_state_percent": {"Se 4p": 54, "S 3p": 37, "the rest": 9}}, "structure": {"cell": {"a": 11.374, "b": 6.278, "c": 10.906, "beta": 119.99}, "sites": [["Rb", "8f", 0.166, 0.157, 0.1141], ["Se", "4e", 0, 0.4533, 0.25], ["S", "4e", 0, 0.8032, 0.25], ["S", "8f", 0.176, 0.3306, 0.5106]], "relaxed_in": "r²SCAN+rVV10", "starting_structure": "a calculated one from the Alexandria database"}, "ground_state": {"method": "r²SCAN+rVV10", "program": "our DFT code", "energy_above_hull_meV_per_atom": 54, "magnetic_order": "none"}, "notes_on_the_results": {"notes": ["Part of Se 4p lies far down, among the s bands, which pull its lower mark down to −8.0 eV, so that isn't given as a value.", "The highest energy at which Rb 4p holds most of the states is −10.43 eV, with no empty range between that and the next filled states."]}, "run_times": {"this_property": ["Our DFT code, r²SCAN+rVV10 single point with density of states (12 atoms, 5×5×5 k-mesh, 11×11×11 k-mesh for the density of states): 63 s on 16 vCPUs (Intel Xeon)."]}}